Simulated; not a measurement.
{"formula": "Sc2C", "space_group": "Fd-3m", "property": "magnetic ground state among collinear orders", "method": {"name": "r²SCAN", "program": "dft", "known_error": "On metals with no moment on V to Ni or in an f shell in our tests, it told rightly whether a magnet has a net moment or is an antiferromagnet in 4 of 7, gave moments to 7 of 18 that have no magnetic order, and made weak magnets' moments several times too large. Its competing phases and elements may have used one too. Put on one zero, their energies agreed within 0.13 meV per atom in nine of ten, but about one magnetic run in fifty ended in another state."}, "structure": {"origin_choice": 2, "cell": {"a": 9.466}, "sites": [["Sc", "32e", 0.2414, 0.2414, 0.2414], ["C", "16c", 0, 0, 0]], "relaxed_in": "r²SCAN", "starting_structure": "a calculated one from the Alexandria database"}, "values": {"magnetic_order": "none", "kind_of_order_is_decided_in_this_method": true, "net_moment_μB_per_formula_unit": 0.0}, "ground_state": {"method": "r²SCAN", "program": "dft", "energy_above_hull_meV_per_atom": 0}, "notes_on_the_results": {"notes": ["No lower state came from starting with parallel or opposed spins."]}}